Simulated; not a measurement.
{"formula": "Sb2Te2S", "space_group": "Pnma", "property": "refractive index and optical absorption", "method": {"name": "r²SCAN+rVV10 by independent particles, moved to HSE06's gap, without excitons, local fields, phonons or spin–orbit coupling", "program": "dft", "known_error": "In our tests on 54 crystals with direct gaps over 1.2 eV, it missed the refractive index measured below the gap by 3% on average, while Abbe numbers were about a quarter too high, and absorption near the edge was often only half the measured."}, "notes": ["If p, d or f levels of Sb and Te form a band edge, spin–orbit coupling mixes them, which can brighten a weak or forbidden transition, though not one that parity forbids, and can shrink the spread between polarisations.", "Coordinates of k are in the reciprocal axes of the conventional cell.", "The remaining notes are on the crystal's structure and ground state.", "Without spin–orbit coupling, a narrow gap in r²SCAN+rVV10 of a compound of Sb, Te, Hg or Tl can be too wide as well as too narrow."], "caution": "The crystal's structure or ground state is in some doubt; see the notes after the results.", "structure": {"cell": {"a": 9.621, "b": 6.054, "c": 10.923}, "sites": [["Sb", "4c", 0.0629, 0.25, 0.2275], ["Sb", "4c", 0.174, 0.25, 0.5832], ["Te", "4c", 0.3692, 0.25, 0.0688], ["Te", "4c", 0.4574, 0.25, 0.6632], ["S", "4c", 0.2623, 0.25, 0.3717]], "relaxed_in": "r²SCAN+rVV10", "starting_structure": "a calculated one from the Alexandria database"}, "values": {"refractive_index_at_long_wavelengths": 6.09, "electronic_permittivity": 43.7, "refractive_index_at_589_nm": 4.14, "refractive_index_at_589_nm_by_polarisation": {"along a": 5.48, "along b": 2.12, "along c": 4.82}, "birefringence_at_long_wavelengths": 5.656, "birefringence_at_589_nm": 3.358, "abbe_number": null, "onset_of_direct_absorption_at_1_per_μm_eV": 0.46, "onset_above_band_gap_eV": 0.08, "onset_of_direct_absorption_at_10_per_μm_eV": 0.61, "direct_absorption_at_589_nm_per_μm": 64, "efficiency_of_an_ideal_solar_cell_0.5_μm_thick_by_direct_absorption_percent": 8.6}, "ground_state": {"method": "r²SCAN+rVV10", "program": "dft", "energy_above_hull_meV_per_atom": 69, "magnetic_order": "none"}, "notes_on_the_results": {"notes": ["Every transition is moved up by 0.09 eV, which makes the least direct gap 0.44 eV, as in HSE06. The band gap in HSE06 is 0.38 eV, and without phonons nothing is absorbed between the two.", "The transition across r²SCAN+rVV10's least direct gap, at the zone-boundary point k = (0, 0.5, 0.5), is weak: its Kane energy 2|p|²/m is 0.24 eV, as a mean over polarisations (0.73 along a, 0.00 along b and 0.00 along c). Several states lie at each end, and the Kane energy is summed over those at one end. The first transition at that point whose mean Kane energy is 1 eV or more lies 0.20 eV higher.", "Some polarisation reaches 1 per μm at 0.44 eV, and at 0.60 eV all of them do, a spread of 0.16 eV. By axis, it is first reached at 0.48 eV along a, 0.44 eV along b and 0.60 eV along c.", "Up to 7 eV, the mean ε₂, smoothed by 0.1 eV, has peaks of 64 at 0.8 eV and 22 at 2.1 eV.", "Light of 589 nm lies above the direct gap, so the index there is the real part of a complex one, which we haven't tested and which can change fast with the wavelength. The mean index doesn't rise from 656 nm to 486, where it is 4.55 and 3.26, so it has no Abbe number.", "The mean indices, the absorption, its onsets and the efficiency are from n and k averaged over the three principal polarisations, whose permittivities are the eigenvalues of the complex tensor. The electronic permittivity is the mean of those eigenvalues in the static limit, and so needn't be the mean index squared. At 589 nm the three polarisations have indices of 2.12, 4.82 and 5.48, and coefficients 4πk/λ of 94, 55 and 43 per μm. Where the polarisations differ much, a real film or powder can be far from their mean, depending on its grains' size and orientation. Strong transitions at lower photon energies push at least one polarisation's ε₁ near or below zero there. Local fields and those transitions' lifetimes would move and weaken that resonance, so the values at this wavelength are only rough.", "Sunlight (AM1.5G) offers 67.2 mA/cm² above the band gap of 0.38 eV, of which a film 500 nm thick on a mirror, with no reflection at its front, absorbs 66.6 by direct transitions. With only the radiative loss of a perfect absorber with that gap, a film's efficiency would be 8.6%.", "The onsets share the error of HSE06's gap. In our tests on 27 semiconductors to which it gave under 1 eV, HSE06 missed the measured gap by 0.2 eV on average.", "The remaining notes are on the crystal's structure and ground state.", "Another structure of this formula, one built by analogy with a form of Sb₂Te₂Se, in space group R-3m, whose strongest bonds, judged by their lengths, form layers, lies 67 meV per atom below the crystal.", "The ground state's band edges weren't searched for again with spin–orbit coupling, so its gap with that may be too wide."]}, "run_times": {"this_property": ["HSE06 single point with band energies, 7 runs (20 atoms, 45 k-points): from 48 s (bands at 7 k-points) to 60 s (bands at 10 k-points) on 32 vCPUs (AMD EPYC), summing to 6.4 min.", "r²SCAN+rVV10 single point with independent-particle optics (20 atoms, 54 k-points, 246 bands, k·p interpolation between the k-points): 63 s on 16 vCPUs (AMD EPYC).", "r²SCAN+rVV10 single point with independent-particle optics (20 atoms, 54 k-points, 1 k-point for the optics, 27 empty bands): 24 s on 16 vCPUs (AMD EPYC).", "Together these used 3.8 vCPU-hours."]}}